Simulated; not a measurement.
{"formula": "Ba5SrZn6", "space_group": "Cmmm", "property": "orbital make-up of the electronic states", "method": {"name": "r²SCAN, with Löwdin's projections of the states", "program": "our DFT code", "known_error": "In our tests on 61 crystals, our DFT code and VASP agreed within 0.05 eV on a centre and 1 point on a share nine times in ten, but another choice of orbitals often changes a share by 10 to 60% of itself, and typically moves a centre by 0.1 eV, or by 0.3 for an early metal's d and 0.7 for a metal's p."}, "notes": ["Our DFT code projects the states on free atoms' orbitals, made orthogonal by Löwdin's method, and our own script averages over energy, so counts and shares are approximate.", "A shell's centre is the mean energy of the middle 80% of its filled states, over all its element's atoms, and its marks are the means around their 10% and 90% points. Its count includes its share of the bonds, so a formally empty shell has one too.", "In our tests against measurement (in arXiv:1505.05245 and arXiv:2007.11150), r²SCAN put the d states of Zn and Cd 1.6 to 3.2 eV too high.", "Energies are from the Fermi level, and states are counted down to −17 eV. A shell may have gaps between its marks, so its centre is a mean and needn't be a level. Weight in a distant band can pull a mark far out, and the centre too.", "Densities of states are of both spins, and are converged to about 5%, except beside narrow peaks and in dips. Those at the Fermi level are averaged over about 0.1 eV, so beside a steep edge they take in its tail.", "The rest of the states lies in shells that aren't named, such as most elements' outer s, or in no orbital, as between the atoms. Most metals' empty p shells aren't projected on, so their neighbours' counts and shares take in part of that weight.", "The empty d shells of Ba and Sr are projected on for the shares, and not for the counts.", "The d shells of Ba and Sr are wide enough to take in part of the neighbours' states, so their weight at the Fermi level can be too high.", "These states are calculated without spin–orbit coupling, which would split Ba 5p."], "values": {"filled_shells": {"Ba 5p": {"electrons_per_atom": 6.0, "centre_eV": -14.06, "lower_mark_eV": -14.4, "upper_mark_eV": -13.8}, "Zn 3d": {"electrons_per_atom": 10.0, "centre_eV": -7.21, "lower_mark_eV": -7.3, "upper_mark_eV": -7.1}}, "states_at_the_fermi_level_per_eV_per_atom": 0.68, "mean_states_per_eV_per_atom_in_ranges_from_the_fermi_level": {"−1.5 to 0 eV": 0.64, "−0.3 to 0 eV": 0.87, "0 to 0.3 eV": 0.66, "0 to 1.5 eV": 0.71}, "shares_at_the_fermi_level_percent": {"Ba 5d": 54, "Sr 4d": 9, "the rest": 37}, "states_at_the_fermi_level_per_eV_per_atom_of_its_element": {"Ba 5d": 0.88, "Sr 4d": 0.71, "Zn 3d": 0.005}}, "structure": {"cell": {"a": 5.741, "b": 17.219, "c": 8.046}, "sites": [["Ba", "2a", 0, 0, 0], ["Ba", "4i", 0, 0.3328, 0], ["Ba", "4j", 0, 0.3332, 0.5], ["Sr", "2d", 0, 0, 0.5], ["Zn", "4l", 0, 0.5, 0.2607], ["Zn", "8n", 0, 0.1635, 0.2555]], "relaxed_in": "r²SCAN", "starting_structure": "a calculated one from the Alexandria database"}, "ground_state": {"method": "r²SCAN", "program": "our DFT code", "energy_above_hull_meV_per_atom": 37, "magnetic_order": "none"}, "notes_on_the_results": {"notes": ["Within 1.5 eV of the Fermi level the density of states, per eV and atom and averaged over about 0.1 eV, is highest (1.11) at −0.35 eV. It stays above half of that from −0.93 to +1.18 eV. Within 1.5 eV of the Fermi level it is lowest (0.13) at the lower end of that range."]}, "run_times": {"this_property": ["Our DFT code, r²SCAN single point with density of states, 2 runs (12 atoms, 245 k-points, 1,152-point k-mesh for the density of states): 69 to 71 s each on 16 vCPUs (AMD EPYC).", "Of these, the runs added for the analysis of the shells (methods run: r²SCAN) used 18 vCPU-minutes.", "Of these, the runs added for the analysis of the Fermi level (methods run: r²SCAN) used 19 vCPU-minutes.", "A calculation may also rest on runs that weren't added for it."]}}